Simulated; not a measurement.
{"formula": "AgCuZnSnSe4", "space_group": "I-4", "property": "Pockels effect", "method": {"name": "r²SCAN perturbation theory for χ⁽²⁾, the Raman tensors and the Born charges, and r²SCAN+rVV10 finite displacements for the vibrations at Γ, in a clamped cell at 0 K and at low optical frequency", "program": "The DFT code, with our own scripts for combining those by Veithen, Gonze and Ghosez's formula", "known_error": "The error of these figures isn't known, since our tests against measurement counted no such run."}, "notes": ["Copper's filled 3d levels lie too high in r²SCAN, which often makes the gap far too narrow, so the electrons' response may be several times too large.", "The values leave out spin–orbit coupling.", "The remaining notes are on the crystal's structure and ground state.", "r²SCAN+rVV10 puts Cu's and Ag's filled d levels too high, so such a compound's gap is typically 0.6 to 1.1 eV too narrow, and can close."], "caution": "Some of these results are doubtful; see the notes after them.", "structure": {"cell": {"a": 5.804, "c": 11.531}, "sites": [["Ag", "2a", 0, 0, 0], ["Cu", "2c", 0, 0.5, 0.25], ["Zn", "2b", 0, 0, 0.5], ["Sn", "2d", 0, 0.5, 0.75], ["Se", "8g", 0.2257, 0.2497, 0.3727]], "relaxed_in": "r²SCAN+rVV10", "starting_structure": "a calculated one from the Open Quantum Materials Database"}, "values": {"largest_r_pm_per_V": null, "largest_n3r_pm_per_V": null, "largest_n3r_over_the_permittivity_along_the_field_pm_per_V": null}, "ground_state": {"method": "r²SCAN+rVV10", "program": "dft", "energy_above_hull_meV_per_atom": 21, "magnetic_order": "none"}, "notes_on_the_results": {"notes": ["This run failed a check, so its figures are only in these notes, as calculated, and aren't given as values. In r²SCAN+rVV10 the gap is only 0.11 eV, under our limit of 0.3 eV, below which a response of third order may be far off. In r²SCAN+rVV10 the least direct gap is only 0.11 eV, under our limit of 0.7 eV, below which a response of third order depends strongly on the gap, and may not be converged. In r²SCAN+rVV10 the least direct gap is only 0.11 eV, under our limit of 0.3 eV, below which the response to a field may not be converged.", "The electrons' response keeps r²SCAN's own gap, which is about 0.1 eV on its k-mesh, though a mesh can miss the band edges. The cell is clamped, as above its acoustic resonances, so the part that a piezoelectric strain adds is left out.", "r in pm/V, with its electrons' and its ions' parts in brackets, and x, y and z along a, b and c: r₆₃ = +3.73 (+2.94, +0.79), r₄₁ = +3.63 (+2.95, +0.68), r₁₃ = −3.07 (−3.26, +0.19), r₅₁ = −2.52 (−3.26, +0.74), and symmetry gives the rest.", "The largest coefficient for any polarisation of the light and direction of the field is 5.28 pm/V, for light polarised at θ = 58° from z and φ = −25° from x, and a field at θ = 49° from z and φ = −30° from x. The clamped permittivity along that field is 15.0.", "Of that coefficient, taken as positive, the electrons give +4.96 pm/V and the ions +0.32. The ions' largest parts come from the vibrations at 172 cm⁻¹ (+0.92 pm/V, with its kinetic energy 54% on Se and 38% on Cu), 176 cm⁻¹ (+0.63 pm/V, with 57% on Se and 24% on Cu) and 208 cm⁻¹ (−0.44 pm/V, with 53% on Se and 39% on Zn).", "The electrons' refractive index n at low frequency is 3.514 for light polarised across c and 3.511 along it. A field E changes the refractive index n by −n³rE/2.", "The product n³r reaches 229 pm/V, for about the same light and field as r.", "The ratio of n³r to the clamped permittivity along the field reaches 15.3 pm/V, for about the same light and field as r."]}, "run_times": {"this_property": ["r²SCAN DFPT Raman tensors and χ⁽²⁾ with their ground state (8 atoms, 4×4×4 k-mesh, 13×13×13 k-mesh for the density and further k-points of its own for the field's response): 28 min on 16 vCPUs (AMD EPYC).", "r²SCAN+rVV10 finite-difference Γ-point phonons with their ground state (8 atoms, 200 k-points): 3.8 min on 4 vCPUs (AMD EPYC 9R45).", "r²SCAN DFPT permittivity and Born charges with their ground state (8 atoms, 200 k-points, 8×8×8 k-mesh for the density and further k-points of its own for the field's response): 5.2 min on 4 vCPUs (AMD EPYC 9R45).", "Together these used 8.0 vCPU-hours."]}}